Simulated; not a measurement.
{"formula": "Zr2Rh3Pd3", "space_group": "Pmmm", "property": "plasma frequency and Fermi velocity", "method": {"name": "r²SCAN", "program": "The DFT code and BoltzTraP2 26.3.1", "known_error": "In our tests on 28 metals, its plasma frequencies missed the measured ones by 13% in the median and were mostly too high, most of all in the magnets Fe and FeSn, at 1.7 and 2.6 times the measured."}, "notes": ["BoltzTraP2 interpolated the bands from 1872 irreducible k-points. The sums over the Fermi surface are at 300 K, without spin–orbit coupling. The plasma frequency is Drude's, unscreened. All electrons are taken to have one mean free path λ, which isn't calculated. Correlations that make electrons heavier are left out.", "These are the figures of the magnetic order that is given, and can change much with that order."], "caution": "The crystal's structure or ground state is in some doubt; see the notes after the results.", "values": {"plasma_frequency_eV": 4.62, "rms_fermi_velocity_1e5_m_per_s": 4.17, "resistivity_times_mean_free_path_1e-16_ohm_m2": 10.8, "lowest_plasma_frequency_eV": 4.17, "highest_plasma_frequency_eV": 5.02, "resistivity_times_mean_free_path_along_best_axis_1e-16_ohm_m2": 8.81, "resistivity_times_mean_free_path_along_worst_axis_1e-16_ohm_m2": 14.2, "spin_polarisation_of_current_percent": -15}, "structure": {"cell": {"a": 3.966, "b": 4.029, "c": 7.8}, "sites": [["Zr", "2q", 0, 0, 0.2453], ["Rh", "1b", 0.5, 0, 0], ["Rh", "1d", 0.5, 0, 0.5], ["Rh", "1e", 0, 0.5, 0], ["Pd", "1g", 0, 0.5, 0.5], ["Pd", "2t", 0.5, 0.5, 0.2493]], "relaxed_in": "r²SCAN", "starting_structure": "a calculated one from the Materials Project"}, "ground_state": {"method": "r²SCAN", "program": "dft", "energy_above_hull_meV_per_atom": 42, "magnetic_order": "ferromagnetic"}, "notes_on_the_results": {"notes": ["The plasma frequency is 5.02 eV along b, 4.62 along a and 4.17 along c, with a root mean square of 4.62.", "The resistivity times λ is 8.81 × 10⁻¹⁶ Ω m² along b, 10.6 along a and 14.2 along c, with a harmonic mean of 10.8.", "The mean plasma frequency is 3.01 eV for the majority spin and 3.49 eV for the minority spin, which add in squares. In these sums the two spins have 0.33 and 0.40 states per eV and atom, with root-mean-square velocities of 4.04 and 4.28 × 10⁵ m/s. With one relaxation time, the current's spin polarisation is 15%, in favour of the minority spin.", "The remaining notes are on the crystal's structure and ground state.", "DFT often gives a metal weak moments that the real one lacks, so this one's may not be real.", "The ground state leaves out spin–orbit coupling, which is strong on Rh, and can change or remove the moments, and with them the order and any gap."]}, "run_times": {"this_property": ["r²SCAN single point with band energies, 11 runs (8 atoms, 672 k-points, spin-polarised): from 17 s (bands at 117 k-points) to 38 s (bands at 320 k-points) on 16 vCPUs (AMD EPYC), summing to 4.8 min.", "BoltzTraP2, band interpolation and Boltzmann transport, 4 runs (8 atoms, 13 bands): from 12 s (117 irreducible k-points) to 23 s (1,872 irreducible k-points) on 4 vCPUs (AMD EPYC), summing to 64 s.", "Together these used 81 vCPU-minutes."]}}